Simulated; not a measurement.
{"formula": "CdIn2O4", "space_group": "Fd-3m", "property": "relaxed structure and ground state", "method": {"name": "BEEF-vdW", "program": "VASP 6.6.1", "in_general": "The crystal is relaxed with density functional theory in VASP, a plane-wave PAW code, using BEEF-vdW, a nonlocal van der Waals functional that was trained on molecules, solids and surfaces, with spin. DFT starts from a learned potential's guess (PET-MAD or PET-OMat) where that lies near the starting structure, and from the starting structure too where the guess goes far. A few collinear magnetic orders are tried wherever a moment survives, and the relaxation keeps the starting symmetry unless such an order lowers it. All this is at 0 K, for perfectly ordered crystals, without zero-point energy, spin–orbit coupling or a Hubbard U. VASP gives the energies, forces and stresses, and our own optimiser moves the atoms and the cell, with the stress corrected for the finite cutoff.", "caveats": ["It is calculated as a normal spinel, with all the Cd on the tetrahedral sites. Real samples can be partly inverted."]}, "values": {"volume_Å3_per_atom": 14.63, "density_g_per_cm3": 6.59, "formation_energy_eV_per_atom": -1.464, "band_gap_eV": 0.98, "least_direct_gap_eV": 1.05, "magnetic_order": "none"}, "structure": {"origin_choice": 2, "cell": {"a": 9.357}, "sites": [["Cd", "8a", 0.125, 0.125, 0.125], ["In", "16d", 0.5, 0.5, 0.5], ["O", "32e", 0.2633, 0.2633, 0.2633]], "relaxed_in": "BEEF-vdW", "starting_structure": "a measured one from the Crystallography Open Database", "before_relaxation": {"space_group": "Fd-3m", "origin_choice": 2, "cell": {"a": 9.166}, "sites": [["Cd", "8a", 0.125, 0.125, 0.125], ["In", "16d", 0.5, 0.5, 0.5], ["O", "32e", 0.26, 0.26, 0.26]]}}, "measured": ["Measured at an unlisted temperature: a = 9.166 Å (Zeitschrift für Kristallographie 140, 410, 1974; COD 8104161). The relaxed volume is 6.4% larger. In the measured cell, the relaxed fractional coordinates put every atom within 0.06 Å of its measured place."], "notes_on_the_results": {"notes": ["Relaxed CdIn₂O₄: space group Fd-3m, 14 atoms in the primitive cell, 14.63 Å³ per atom, 6.59 g/cm³", "Neighbours: Cd has 4 O at 2.24 Å [CdO₄ tetrahedron]. In has 6 O at 2.22 Å [InO₆ octahedron, angles 83 to 97°]. O has 3 In at 2.22 Å and 1 Cd at 2.24 Å. The shortest In–In distance is 3.31 Å and Cd–In 3.88 Å.", "Formation energy: −1.464 eV per atom, from hcp Cd (space group P6_3/mmc), tetragonal In (space group I4/mmm) and O₂ molecules.", "Magnetism: no moments survive from a start with parallel spins.", "Band gap (BEEF-vdW): 0.98 eV, indirect, from L to Γ. The least direct gap is 1.05 eV, at Γ."]}, "run_times": {"this_calculation": ["VASP, BEEF-vdW single point, 3 runs (14 atoms): from 49 s (3×3×3 k-mesh, spin-polarised, light settings) to 66 s (128 k-points) on 16 vCPUs, summing to 2.9 min.", "The learned potential PET-OMat, finite-difference Hessian to precondition DFT's relaxation, 2 runs (14 atoms): 9 to 13 s each on 4 vCPUs (AMD EPYC).", "VASP, BEEF-vdW relaxation, 2 runs (14 atoms, 3 steps): 1.9 min (3×3×3 k-mesh) and 2.2 min (4×4×4 k-mesh) on 16 vCPUs (AMD EPYC).", "VASP, BEEF-vdW single point with band energies (14 atoms, 5×5×5 k-mesh, bands at 46 k-points): 2.7 min on 16 vCPUs (AMD EPYC).", "Together these used 2.6 vCPU-hours."]}}